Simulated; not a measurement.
{"formula": "AcCr4Se8", "space_group": "R-3m", "property": "orbital make-up of the electronic states", "method": {"name": "r²SCAN+rVV10, with Löwdin's projections of the states", "program": "our DFT code", "known_error": "In our tests on 61 crystals, our DFT code and VASP agreed within 0.05 eV on a centre and 1 point on a share nine times in ten, but another choice of orbitals often changes a share by 10 to 60% of itself, and typically moves a centre by 0.1 eV, or by 0.3 for an early metal's d and 0.7 for a metal's p."}, "notes": ["Our DFT code projects the states on free atoms' orbitals, made orthogonal by Löwdin's method, and our own script averages over energy, so counts and shares are approximate.", "A shell's centre is the mean energy of the middle 80% of its filled states, over all its element's atoms, and its marks are the means around their 10% and 90% points. Its count includes its share of the bonds, so a formally empty shell has one too.", "Energies are from the Fermi level, and states are counted down to −12 eV, or −17 for Cr 3d, Ac 6d and Se 4p. A shell may have gaps between its marks, so its centre is a mean and needn't be a level. Weight in a distant band can pull a mark far out, and the centre too.", "Densities of states are of both spins, and are converged to about 5%, except beside narrow peaks and in dips. Those at the Fermi level are averaged over about 0.1 eV, so beside a steep edge they take in its tail.", "The rest of the states lies in shells that aren't named, such as most elements' outer s, or in no orbital, as between the atoms. Most metals' empty p shells aren't projected on, so their neighbours' counts and shares take in part of that weight.", "The d shell of Ac is wide enough to take in part of the neighbours' states, so its weight in the filled states and at the Fermi level can be too high.", "The f shell of Ac is empty in the free atom, so its count is mixed in from other states, and its weight in the filled states and at the Fermi level depends much on the projection.", "These states are calculated without spin–orbit coupling, which would split Se 4p.", "The remaining notes are on the crystal's structure and ground state.", "Without a U, r²SCAN+rVV10 can turn an insulating sulfide or selenide with moments into a metal, as r²SCAN did GaV₄S₈ in our tests, though most such metals had no gap in HSE06 either.", "r²SCAN+rVV10 can give a metal moments that are too large, or that the real one lacks, and can choose the wrong order."], "caution": "The crystal's structure or ground state is in some doubt; see the notes after the results.", "structure": {"cell": {"a": 7.259, "c": 21.41}, "sites": [["Cr", "3a", 0, 0, 0], ["Cr", "9e", 0.5, 0, 0], ["Ac", "3b", 0, 0, 0.5], ["Se", "6c", 0, 0, 0.2661], ["Se", "18h", 0.1629, 0.8371, 0.0659]], "relaxed_in": "r²SCAN+rVV10", "starting_structure": "a calculated one from the Alexandria database"}, "values": {"filled_shells": {"Cr 3d": {"electrons_per_atom": 4.7, "centre_eV": -2.09, "lower_mark_eV": -4.7, "upper_mark_eV": -0.8}, "Ac 6d": {"electrons_per_atom": 1.7, "centre_eV": null, "lower_mark_eV": null, "upper_mark_eV": -1.5}, "Ac 5f": {"electrons_per_atom": 0.4, "centre_eV": -2.29, "lower_mark_eV": -4.3, "upper_mark_eV": -0.7}, "Se 4p": {"electrons_per_atom": 4.6, "centre_eV": -2.71, "lower_mark_eV": -4.5, "upper_mark_eV": -0.8}}, "states_at_the_fermi_level_per_eV_per_atom": 0.29, "mean_states_per_eV_per_atom_in_ranges_from_the_fermi_level": {"−1.5 to 0 eV": 0.81, "−0.3 to 0 eV": 0.35, "0 to 0.3 eV": 0.25, "0 to 1.5 eV": 0.087}, "shares_at_the_fermi_level_percent": {"Se 4p": 74, "Cr 3d": 21, "Ac 6d": 1, "Ac 5f": 1, "the rest": 3}, "states_at_the_fermi_level_per_eV_per_atom_of_its_element": {"Cr 3d": 0.2, "Ac 6d": 0.029, "Ac 5f": 0.025, "Se 4p": 0.35}}, "ground_state": {"method": "r²SCAN+rVV10", "program": "our DFT code", "energy_above_hull_meV_per_atom": 70, "magnetic_order": "ferromagnetic", "kind_of_order_is_decided_in_this_method": false}, "notes_on_the_results": {"notes": ["Part of Ac 6d lies far down, among the s bands, which pull its lower mark down to −13.0 eV, and can pull its centre too, which comes out at −4.74 eV, so neither is given as a value.", "Within 1.5 eV of the Fermi level the density of states, per eV and atom and averaged over about 0.1 eV, is highest (1.40) at −1.40 eV. Unaveraged, it is under 0.002, as in a gap or a very light band, from about +0.33 to +1.08 eV.", "The remaining notes are on the crystal's structure and ground state.", "The magnetic order is undecided, since the lowest states are too close to rank with confidence.", "The ground state's Fermi level lies about 0.3 eV below a gap of about 0.7 eV, with 1 hole between them for every 13 atoms."]}, "run_times": {"this_property": ["Our DFT code, r²SCAN+rVV10 single point with density of states (13 atoms, 6×6×6 k-mesh, 11×11×11 k-mesh for the density of states, spin-polarised): 52 s on 16 vCPUs (AMD EPYC)."]}}